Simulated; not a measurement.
{"formula": "WGaAl4", "space_group": "P6_322", "property": "plasma frequency and Fermi velocity", "method": {"name": "r²SCAN", "program": "The DFT code and BoltzTraP2 26.3.1", "known_error": "In our tests on 28 metals, its plasma frequencies missed the measured ones by 13% in the median and were mostly too high, most of all in the magnets Fe and FeSn, at 1.7 and 2.6 times the measured."}, "notes": ["BoltzTraP2 interpolated the bands from 120 irreducible k-points. The sums over the Fermi surface are at 300 K, without spin–orbit coupling. The plasma frequency is Drude's, unscreened. All electrons are taken to have one mean free path λ, which isn't calculated. Correlations that make electrons heavier are left out."], "values": {"plasma_frequency_eV": 4.0, "rms_fermi_velocity_1e5_m_per_s": 8.33, "resistivity_times_mean_free_path_1e-16_ohm_m2": 26.0, "lowest_plasma_frequency_eV": 3.73, "highest_plasma_frequency_eV": 4.12, "resistivity_times_mean_free_path_along_best_axis_1e-16_ohm_m2": 24.0, "resistivity_times_mean_free_path_along_worst_axis_1e-16_ohm_m2": 31.0}, "structure": {"cell": {"a": 4.891, "c": 8.755}, "sites": [["W", "2c", "1/3", "2/3", 0.25], ["Ga", "2d", "1/3", "2/3", 0.75], ["Al", "2b", 0, 0, 0.25], ["Al", "6g", 0.6622, 0, 0]], "relaxed_in": "r²SCAN", "starting_structure": "a calculated one, made by putting other elements into a structure from the Materials Project or the Crystallography Open Database and relaxing it with the learned potential PET-OMat"}, "ground_state": {"method": "r²SCAN", "program": "dft", "energy_above_hull_meV_per_atom": 33, "magnetic_order": "none"}, "notes_on_the_results": {"notes": ["The plasma frequency is 4.12 eV in the ab plane and 3.73 along c, with a root mean square of 4.00. On their own k-mesh, these sums have 0.13 states per eV and atom at the Fermi level.", "The resistivity times λ is 24.0 × 10⁻¹⁶ Ω m² in the ab plane and 31.0 along c, with a harmonic mean of 26.0."]}, "run_times": {"this_property": ["r²SCAN single point with band energies (12 atoms, 320 k-points, bands at 56 k-points): 14 s on 4 vCPUs (AMD EPYC).", "r²SCAN single point with band energies, 2 runs (12 atoms, 320 k-points): 8 s (bands at 120 k-points) and 17 s (bands at 320 k-points) on 16 vCPUs (AMD EPYC).", "BoltzTraP2, band interpolation and Boltzmann transport, 2 runs (12 atoms): 8 s (4 bands, 56 irreducible k-points) and 8 s (5 bands, 120 irreducible k-points) on 4 vCPUs (AMD EPYC).", "Together these used 8.7 vCPU-minutes."]}}